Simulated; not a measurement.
{"formula": "Mn(BF4)2", "space_group": "Pnma", "property": "effective masses", "method": {"name": "r²SCAN+U without spin–orbit coupling or phonons, as the bare bands' conductivity masses, averaged over each edge's carriers at 300 K", "program": "The DFT code and BoltzTraP2 26.3.1"}, "notes": ["A carrier's mass is the harmonic mean over directions.", "The distance to the next band is the least at one k-point, among the states within 0.1 eV of the edge.", "The moments are held in their order, which a real crystal may have lost at 300 K. Another order, even of nearly the same energy, can halve or double a heavy mass.", "Values are capped at 50 mₑ. A heavier mass is only rough, and the interpolation's noise can make it far too light.", "These masses can depend strongly on the U, and with the same U two codes differed by a quarter in one of our tests. Real carriers in such a crystal may hop as small polarons, which are left out.", "Coordinates of k are in the reciprocal axes of the conventional cell.", "The remaining notes are on the crystal's structure and ground state.", "In our tests on five chlorides and bromides, the gap in r²SCAN with a U was up to 1.5 eV too narrow. We have tested no fluoride, whose gap may be several eV too narrow.", "r²SCAN+U can choose the wrong magnetic order, or give one to a crystal that really has none."], "caution": "Some of these results are doubtful; see the notes after them.", "structure": {"cell": {"a": 8.531, "b": 5.458, "c": 10.835}, "sites": [["Mn", "4c", 0.2464, 0.25, 0.1078], ["B", "4c", 0.1495, 0.25, 0.4097], ["B", "4c", 0.5002, 0.25, 0.6563], ["F", "4c", 0.0648, 0.25, 0.9634], ["F", "4c", 0.1118, 0.25, 0.7542], ["F", "4c", 0.2616, 0.25, 0.3154], ["F", "4c", 0.4977, 0.25, 0.1407], ["F", "8d", 0.0971, 0.5409, 0.1672], ["F", "8d", 0.1682, 0.0398, 0.4824]], "relaxed_in": "r²SCAN+U (U = 1.7 eV on Mn)", "starting_structure": "a measured one from the Crystallography Open Database"}, "values": {"electron_mass_mₑ": 40, "electron_masses_by_direction_mₑ": {"along b": 18, "along a": "over 50", "along c": "over 50"}, "electron_density_of_states_mass_mₑ": 17, "effective_density_of_conduction_states_at_300_K_per_cm3": 1.8e+21, "conduction_bottom_at": "zone-boundary point k = (0, 0, 0.5)", "distance_to_the_next_conduction_band_of_its_spin_eV": 0.0, "hole_mass_mₑ": 17, "hole_masses_by_direction_mₑ": {"along b": 5.5, "along a": "over 50", "along c": "over 50"}, "hole_density_of_states_mass_mₑ": 18, "effective_density_of_valence_states_at_300_K_per_cm3": 1.9e+21, "valence_top_at": "Γ", "distance_to_the_next_valence_band_of_its_spin_eV": 0.0}, "ground_state": {"method": "r²SCAN+U", "program": "dft", "energy_above_hull_meV_per_atom": 0, "magnetic_order": "antiferromagnetic", "kind_of_order_is_decided_in_this_method": false}, "notes_on_the_results": {"notes": ["The conduction band comes within 0.02 eV of its bottom at Γ too.", "Electrons, whose edge lies at the zone-boundary point k = (0, 0, 0.5): 17.5 mₑ along b, 59 along a and 28000 along c, with a harmonic mean of 40.4. Their band comes within 0.02 eV of that edge at Γ, where the gap counts as direct. Their density-of-states mass, with all bands and valleys, is 17.0 mₑ. At the edge's own wavevector, the next band of its spin lies 0.05 eV higher. Among the states within 0.1 eV of the edge, that vertical distance falls to zero.", "Holes, whose edge lies at Γ: 5.52 mₑ along b, 2000 along a and 16000 along c, with a harmonic mean of 16.5. Their density-of-states mass, with all bands and valleys, is 18.0 mₑ. At the edge's own wavevector, the next band of its spin lies 0.01 eV lower. Among the states within 0.1 eV of the edge, that vertical distance falls to zero.", "The remaining notes are on the crystal's structure and ground state.", "The magnetic order is undecided, since the lowest states are too close to rank with confidence.", "The gap depends on the order: in r²SCAN+U and on the same k-points, another state, with a net moment of 2.5 μB per formula unit, has a gap that is 0.05 eV narrower."], "on_the_method": {"known_error": "We have no test on magnets or on bands as narrow as its electrons' and holes', whose masses depend strongly on the functional and the U, and whose real carriers often hop as small polarons."}}, "run_times": {"this_property": ["r²SCAN+U single point with band energies, 7 runs (44 atoms, 90 k-points, spin-polarised): from 44 s (bands at 1 k-point) to 3.5 min (bands at 160 k-points) on 16 vCPUs (AMD EPYC), summing to 17 min.", "BoltzTraP2, band interpolation and Boltzmann transport (44 atoms, 26 bands, 111 irreducible k-points): 6 s on 4 vCPUs (Intel Xeon).", "Together these used 4.6 vCPU-hours."]}}